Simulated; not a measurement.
{"formula": "LiYb3Cd2", "space_group": "P-3m1", "property": "Bader charges", "method": {"name": "r²SCAN, with Bader's analysis of the density", "program": "our DFT code", "known_error": "In our tests on over 100 crystals, our DFT code's and VASP's mean charges of an element differed by 0.01 e in the median, and by about 0.3 e at most, in perchlorates, where our DFT code's match a calculation with all the electrons."}, "notes": ["A Bader charge is not an oxidation state: in a salt it's usually smaller, and in an alloy it also counts how the atoms share the space.", "Our own script averages the atoms' charges, and gives any maximum of the density on a bond between two like atoms of a non-metal or metalloid to those atoms.", "Electrons between the atoms, as in an electride, count as an atom's unless the density has a maximum there.", "The values leave out spin–orbit coupling.", "The remaining notes are on the crystal's structure and ground state.", "r²SCAN binds trivalent Yb too weakly, by about 0.6 eV for each Yb atom beyond its usual error, and divalent YbCl₂ by 0.4, in our tests against measurement. It also puts Yb's filled 4f levels too high, which narrows the gap of a compound of divalent Yb or closes it."], "caution": "The crystal's structure or ground state is in some doubt; see the notes after the results.", "values": {"mean_charges_e": {"Li": 0.83, "Yb": 0.99, "Cd": -1.9}, "mean_basin_volumes_Å3": {"Li": 4.2, "Yb": 23.2, "Cd": 42.8}}, "structure": {"cell": {"a": 5.313, "c": 6.516}, "sites": [["Li", "1a", 0, 0, 0], ["Yb", "1b", 0, 0, 0.5], ["Yb", "2d", "1/3", "2/3", 0.1771], ["Cd", "2d", "1/3", "2/3", 0.6824]], "relaxed_in": "r²SCAN", "starting_structure": "a guess, made by putting other elements into another crystal's structure, and relaxing or resizing it with learned potentials"}, "ground_state": {"method": "r²SCAN", "program": "our DFT code", "energy_above_hull_meV_per_atom": 6, "magnetic_order": "none"}, "notes_on_the_results": {"notes": ["The remaining notes are on the crystal's structure and ground state.", "Spin–orbit coupling takes the ground state's density of states at the Fermi level from 1.09 to 2.37 per eV per atom. So large a change may come from a sharp peak, and is then unreliable."]}, "run_times": {"this_property": ["Our DFT code, r²SCAN single point with Bader charges (6 atoms, 800 k-points): 36 s on 4 vCPUs (Intel Xeon)."]}}